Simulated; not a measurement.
{"formula": "BeTe", "space_group": "F-43m", "property": "phonon spectrum", "method": {"name": "harmonic phonons by finite displacements in r²SCAN", "program": "The DFT code for the forces and phonopy 4.13 for the interpolation, with our own scripts for the force constants and sums", "known_error": "In our tests of r²SCAN on insulators without moments, the highest optical frequency at Γ, without any longitudinal shift, was typically 1.3% from the measured one (91 crystals) and the entropy at 298 K 1.2% (62), with nine in ten within about 6 and 4%, but one soft polar mode was 30% too low."}, "notes": ["The force constants are from frozen waves at 19 distinct wavevectors, on a superlattice that is at least 22 Å across.", "The LO–TO splitting is from Born charges and ε∞ found by perturbation theory with r²SCAN.", "The optical frequencies at Γ are without the shift of the longitudinal modes.", "The sums over the modes are given whether or not the crystal survives to each temperature, and leave out anharmonicity and thermal expansion.", "An instability between the calculated wavevectors could be missed, as could a weak one to a uniform strain.", "The Debye temperature is that of a Debye spectrum with the same mean frequency, and can lie far from the usual one, which rests on the sound waves.", "The dispersion's lines are in the reciprocal axes of the conventional cell, and run from Γ up to the wave that doubles the primitive cell. A point with * is interpolated, which is least sure for the lowest branches, and can make a real mode imaginary. At ζ = 0 the longitudinal modes have their shift for that direction.", "The values leave out spin–orbit coupling.", "The remaining notes are on the crystal's structure and ground state.", "The gap in r²SCAN is typically 20 to 30% too narrow, by our tests.", "With spin–orbit coupling a gap in r²SCAN is usually too narrow, so it needn't be nearer the real one than the gap without."], "structure": {"cell": {"a": 5.658}, "sites": [["Be", "4a", 0, 0, 0], ["Te", "4c", 0.25, 0.25, 0.25]], "relaxed_in": "r²SCAN", "starting_structure": "a calculated one from the Materials Project"}, "values": {"has_imaginary_modes": false, "highest_frequency_cm-1": 537, "optical_frequencies_at_gamma_cm-1": [455, 455, 455], "highest_longitudinal_frequency_at_gamma_cm-1": 496, "frequencies_at_zone_boundary_cm-1": {"L": [72, 72, 160, 442, 442, 502], "X": [102, 102, 160, 411, 411, 537]}, "dispersion_cm-1": {"(ζ, 0, 0)": {"ζ = 0": [0, 0, 0, 455, 455, 496], "ζ = 1/4": [45, 45, 64, 445, 445, 502], "ζ = 1/2": [78, 78, 117, 427, 427, 515], "ζ = 3/4": [96, 96, 149, 415, 415, 530], "ζ = 1": [102, 102, 160, 411, 411, 537]}, "(ζ, ζ, 0)": {"ζ = 0": [0, 0, 0, 455, 455, 496], "ζ = 1/4": [49, 65, 91, 443, 448, 493], "ζ = 1/2": [82, 115, 136, 433, 440, 475], "ζ = 3/4": [98, 130, 148, 418, 423, 496], "ζ = 1": [102, 102, 160, 411, 411, 537]}, "(ζ, ζ, ζ)": {"ζ = 0": [0, 0, 0, 455, 455, 496], "ζ = 1/8*": [33, 33, 63, 451, 451, 495], "ζ = 1/4": [57, 57, 115, 445, 445, 499], "ζ = 3/8*": [69, 69, 148, 442, 442, 500], "ζ = 1/2": [72, 72, 160, 442, 442, 502]}}, "density_of_states": {"bin_width_cm-1": 40, "percent_of_modes": [1, 8, 23, 18, 0, 0, 0, 0, 0, 0, 24, 13, 12, 1]}, "mean_frequency_cm-1": 280, "mean_frequency_by_element_cm-1": {"Be": 439, "Te": 121}, "debye_temperature_of_the_mean_frequency_K": 537, "widest_gap_cm-1": 251, "branch_groups": [{"branches": 3, "range_cm-1": [0, 160], "kinetic_energy_percent": {"Te": 96}}, {"branches": 2, "range_cm-1": [411, 455], "kinetic_energy_percent": {"Be": 95}}, {"branches": 1, "range_cm-1": [468, 537], "kinetic_energy_percent": {"Be": 99}}], "zero_point_energy_meV_per_atom": 52.0, "vibrational_free_energy_meV_per_atom": {"50 K": 52, "100 K": 48, "200 K": 34, "298 K": 11, "600 K": -98, "1000 K": -300}, "vibrational_entropy_J_per_K_mol_atoms": {"50 K": 3.0, "100 K": 8.9, "200 K": 18.7, "298 K": 26.3, "600 K": 42.0, "1000 K": 54.3}, "isochoric_heat_capacity_J_per_K_mol_atoms": {"50 K": 6.1, "100 K": 11.0, "200 K": 17.4, "298 K": 20.7, "600 K": 23.7, "1000 K": 24.5}, "isochoric_specific_heat_at_298_K_J_per_g_K": 0.303, "mean_on_site_force_constant_N_per_m": {"Be": 105, "Te": 145}, "rms_displacement_along_one_axis_at_298_K_Å": {"Be": 0.099, "Te": 0.082}, "rms_displacement_along_one_axis_at_0_K_Å": {"Be": 0.069, "Te": 0.036}}, "measured": ["The measured highest Raman-active phonon that isn't an LO mode is about 461 cm⁻¹, by Raman scattering, on a film (quoted by Shoker et al., Scientific Reports, 2022).", "A measured frequency includes anharmonicity, which a harmonic one leaves out, and a mode that the measurement doesn't see can lie higher.", "Measured on BeTe (F-43m): highest zone-centre phonon 461 cm⁻¹ (film, Raman scattering)."], "ground_state": {"method": "r²SCAN", "program": "dft", "energy_above_hull_meV_per_atom": 0, "magnetic_order": "none"}, "notes_on_the_results": {"notes": ["The zone's boundary is listed only where a wave doubles the cell. The softest mode there has 95% of its kinetic energy on Te, and moves the atoms mostly across the wavevector. Te moves furthest."]}, "run_times": {"this_property": ["r²SCAN single point, 16 runs: from 2 s (2 atoms, 8×8×8 k-mesh) to 39 s (8 atoms, 128 k-points) on 4 vCPUs, summing to 5.9 min.", "r²SCAN single point, 28 runs (16 atoms, 64 k-points): 7 to 37 s each on 16 vCPUs, summing to 7.3 min.", "r²SCAN DFPT permittivity and Born charges with their ground state (2 atoms, 6×6×6 k-mesh, 6×6×6 k-mesh for the field's response in a reduced basis): 14 s on 4 vCPUs (Intel Xeon 6975P-C).", "phonopy, phonon spectrum and thermal properties from given force constants (2 atoms): 3 s on 4 vCPUs (AMD EPYC).", "phonopy, phonon density of states from given force constants (2 atoms): 3 s on 4 vCPUs (AMD EPYC).", "phonopy, phonon dispersion from given force constants (2 atoms): 3 s on 4 vCPUs (AMD EPYC).", "Together these used 2.4 vCPU-hours."]}}